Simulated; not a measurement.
{"formula": "Ag2B2SeS3", "space_group": "C2", "property": "point defect", "of": {"defect": "B vacancy"}, "method": {"name": "HSE06 supercell at one k-point, with the atoms held where r²SCAN left them after a search in PBEsol, and corrected for its size", "program": "VASP 6.6.1, with our DFT code for the band gap and the permittivities, and pydefect 0.10.1 for the correction"}, "notes": ["Charges from +1 to −3 were calculated, in a supercell of 48 atoms whose images lie 9.8 Å apart. There, at one mean-value k-point, away from Γ, VASP relaxed 38 defect structures with PBEsol, and then, with r²SCAN, the best at each charge that the defect held. A relaxation stops, often at its first step in the second functional, once it is predicted to gain under 4 meV more in the first or 8 meV in the second, and that gain is counted. One that runs out of steps may have up to 50 meV left. The size correction (after Kumagai and Oba) uses a static permittivity of 9.3 to 10.5 by axis.", "Only the nearest neighbours are listed, so longer bonds may be left out.", "The remaining notes are on the crystal's structure and ground state.", "r²SCAN puts Cu's and Ag's filled d levels too high, so such a compound's gap is typically 0.6 to 1.1 eV too narrow, and can close."], "caution": "Some of these results are doubtful; see the notes after them.", "values": {"host_band_gap_eV": 2.75, "stable_charges": [1, -1, -2, -3], "further_charges_may_be_stable": true, "transition_levels": [{"charges": "+1/-1", "above_valence_band_eV": 0.65, "below_conduction_band_eV": 2.1}, {"charges": "-1/-2", "above_valence_band_eV": 1.08, "below_conduction_band_eV": 1.66}, {"charges": "-2/-3", "above_valence_band_eV": 1.21, "below_conduction_band_eV": 1.53}]}, "structure": {"cell": {"a": 10.075, "b": 5.472, "c": 5.699, "beta": 121.21}, "sites": [["Ag", "4c", 0.1391, 0, 0.8991], ["B", "4c", 0.1289, 0.463, 0.3893], ["Se", "2a", 0, 0.6348, 0], ["S", "2b", 0, 0.296, 0.5], ["S", "4c", 0.2593, 0.2235, 0.3529]], "relaxed_in": "r²SCAN", "starting_structure": "a guess, made by putting other elements into a known structure and scaling its cell"}, "ground_state": {"method": "r²SCAN", "program": "our DFT code", "energy_above_hull_meV_per_atom": 83, "magnetic_order": "none"}, "notes_on_the_results": {"notes": ["VASP then ran HSE06 on five of the defect's structures and on the perfect cell, with the atoms held. Those are the states that were stable in r²SCAN or might become so, and the hybrid hasn't tested any other charge. The valence-band top is the perfect cell's highest level, moved by r²SCAN's step from its k-point to the true top, and the gap of 2.7 eV is HSE06's by our DFT code.", "As the Fermi level rises through the gap, the defect's charge goes from +1 to −1, then −2, then −3. (+1/−1) lies 0.65 eV above the valence-band top and 2.10 eV below the conduction-band bottom. It takes more than one electron at once, but there the charge 0 lies 0.09 eV higher, so near that a negative U isn't shown. (−1/−2) lies 1.08 eV above the valence-band top and 1.66 eV below the conduction-band bottom. (−2/−3) lies 1.21 eV above the valence-band top and 1.53 eV below the conduction-band bottom.", "Counting from the valence-band top, the study from r²SCAN's energies, in the same gap, has (+1/0) at 0.39 eV; (0/−1) at 0.78 eV; (−1/−3) at 1.13 eV. Not all of that study's levels are settled.", "At a charge of −3, its 3 nearest S (at first 1.94 Å away) move about 0.1 Å outwards, and its nearest Se (at first 2.12 Å away) moves about 0.15 Å outwards. At a charge of −2, with one unpaired electron and 45% of the atoms' spin on three S and one Se, its 3 nearest S (at first 1.94 Å away) move about 0.1 Å outwards, and its nearest Se (at first 2.12 Å away) moves about 0.2 Å outwards. At a charge of −1, its 3 nearest S (at first 1.94 Å away) move by up to 0.2 Å outwards and 0.5 Å inwards, and its nearest Se (at first 2.12 Å away) moves about 0.25 Å outwards, and two S have formed a bond of 2.07 Å. At a charge of +1, one S atom nearby moves 1.6 Å, and then has 1 S at 2.07 Å and 1 Se at 2.32 Å.", "At a charge of −1 at least one starting structure didn't settle, or rearranged the whole cell, and is left out. At a charge of −1 or above, the vacancy's holes can bond the anions around it in many ways. So further starting structures brought those anions together, or moved one towards the empty site. The most promising new structures, if any, were also relaxed in r²SCAN, and count where it finds them clearly lower. A still lower one isn't ruled out.", "The charge −2 is stable by only 0.06 eV, which is within this method's error, so it may not be stable at all. HSE06 often makes so wide a gap too narrow, by a few tenths of an eV or, in the widest, by over 2 eV, so levels may lie further from one edge or both than is given, and one just inside the true gap may be missed."], "on_the_method": {"known_error": "This sort of defect wasn't checked systematically, but donors' levels deeper than 0.1 eV were 0.3 eV from measured ones on average, and anion vacancies' 0.5 eV."}}, "run_times": {"this_property": ["Our DFT code, r²SCAN single point (8 atoms, 72 k-points): 8 s on 4 vCPUs (Intel Xeon).", "Our DFT code, HSE06 single point with band energies (8 atoms, 75 k-points, bands at 6 k-points): 50 s on 16 vCPUs (Intel Xeon).", "Our DFT code, r²SCAN single point with band energies (8 atoms, 135 k-points, bands at 4 k-points): 12 s on 4 vCPUs (Intel Xeon).", "Our DFT code, r²SCAN DFPT Γ-point phonons, permittivity and Born charges with their ground state (8 atoms, 120 k-points, further k-points of its own for the field's response): 37 s on 16 vCPUs (AMD EPYC).", "pydefect, finite-size charge corrections, 46 runs: 1 to 3 s each on 4 vCPUs, summing to 92 s.", "Its runs, timed or not, include those on the perfect crystal, and the semilocal search for the defect's structures."]}}